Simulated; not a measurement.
{"formula": "Lu2V2O7", "space_group": "Fd-3m", "property": "relaxed structure and formation energy", "method": {"name": "r²SCAN+U (U = 1 eV on V)", "program": "dft", "known_error": "On oxides and halides with a U in our tests, it missed measured formation enthalpies by 0.03 eV per atom and volumes by 1% on average. Its competing phases and elements may have used one too. Put on one zero, their energies agreed within 0.13 meV per atom in nine of ten, but about one magnetic run in fifty ended in another state."}, "notes": ["A learned potential took the relaxation's first steps, and DFT finished it. No distortion of lower symmetry was looked for, except any that an order of spins or orbitals brings, so the crystal may be unstable against one.", "The hull is built from a list of measured and predicted phases of these elements, in the same method. Most of those were relaxed by a learned potential and then loosely by DFT, which in a few left the potential's cell as it was.", "The energies of the metals with a U, and of O₂, F₂ and Cl₂, each have a shift that is fitted to measured formation enthalpies.", "A label such as O1 counts that element's sites, in the structure's order.", "The formation energy is relative to hcp Lu (ferromagnetic in r²SCAN, unlike the real metal; the moments lower that metal by about 25 meV per Lu atom), V's fitted energy and O₂'s fitted energy.", "The relaxed crystal is itself among the listed phases, one from the Materials Project.", "In our tests on six oxides and oxyhalides of Ti or V with one d electron, the gap in r²SCAN with a U was 0.1 to 0.7 eV too narrow in three, but about 0.8 too wide in the three whose measured gaps are only 0.1 to 0.2 eV.", "r²SCAN+U can choose the wrong magnetic order, or give one to a crystal that really has none.", "A U can give moments to a compound with one d electron that really has none, as it does the metal SrVO₃, and VO₂, whose ions really pair."], "caution": "Some of these results are doubtful; see the notes after them.", "values": {"formation_energy_eV_per_atom": -3.177, "energy_above_hull_meV_per_atom": 35, "band_gap_eV": 0.55, "gap_is_direct": false, "least_direct_gap_eV": 0.87, "density_g_per_cm3": 7.71, "volume_Å3_per_atom": 11.04, "magnetic_order": "ferromagnetic", "kind_of_order_is_decided_in_this_method": true, "net_moment_μB_per_formula_unit": 2.0, "dimensions_of_bonding": 3, "is_polar": false, "nearest_neighbours_Å": {"V–O": 1.93, "Lu–O": 2.14}, "neighbours": {"Lu": "8 O (2 at 2.14 and 6 at 2.41 Å, the nearest two 180° apart)", "V": "6 O at 1.93 Å [VO₆ octahedron, angles 83 to 97°]", "O1": "4 Lu at 2.14 Å", "O2": "2 V at 1.93 Å (130° apart) and 2 Lu at 2.41 Å"}, "shortest_distances_of_other_pairs_Å": {"Lu–Lu": 3.5, "Lu–V": 3.5, "V–V": 3.5}, "lowest_mixture_of_other_formulas": [{"formula": "LuVO4", "space_group": "I4_1/amd", "share_of_atoms": 0.545, "formation_energy_eV_per_atom": -3.176, "structure_is_from": "the Materials Project"}, {"formula": "LuVO3", "space_group": "Pnma", "share_of_atoms": 0.455, "formation_energy_eV_per_atom": -3.254, "structure_is_from": "the Materials Project"}], "energy_above_that_mixture_meV_per_atom": 35}, "measured": ["The measured magnetic order is ferromagnetic, at 5 K, by magnetisation measurements, on a polycrystal (Knoke et al., arXiv:cond-mat/0610680, 2006).", "The measured net moment is 1.94 μB per formula unit, at 5 K, by magnetisation measurements, on a polycrystal (Knoke et al., arXiv:cond-mat/0610680, 2006).", "The measured Curie temperature is 72 K, by low-field magnetisation measurements, on a polycrystal (Knoke et al., arXiv:cond-mat/0610680, 2006).", "The measured Weiss temperature is 97.4 K, from the high-temperature magnetic susceptibility, on a powder (Knoke et al., arXiv:cond-mat/0610680, 2006).", "A real order can be non-collinear, or repeat over a longer distance than any of the few arrangements that are calculated.", "A measured moment includes the orbital part, which a calculation without spin–orbit coupling leaves out.", "Measured: net moment 0.176 μB/atom (at 5 K, by magnetisation measurements, on a polycrystal).", "Measured: saturation moment per atom 0.169 μB (pyrochlore, 4.2 K)."], "structure": {"origin_choice": 2, "cell": {"a": 9.904}, "sites": [["Lu", "16c", 0, 0, 0], ["V", "16d", 0.5, 0.5, 0.5], ["O", "8a", 0.125, 0.125, 0.125], ["O", "48f", 0.4178, 0.125, 0.125]], "relaxed_in": "r²SCAN+U (U = 1 eV on V)", "before_relaxation": {"source": "a calculated one from the Materials Project", "space_group": "Fd-3m", "origin_choice": 2, "cell": {"a": 9.861}, "sites": [["Lu", "16c", 0, 0, 0], ["V", "16d", 0.5, 0.5, 0.5], ["O", "8a", 0.125, 0.125, 0.125], ["O", "48f", 0.4162, 0.125, 0.125]]}}, "notes_on_the_results": {"notes": ["Through its 8 O, Lu shares edges with 6 Lu and 6 V. Through its 6 O, V shares edges with 6 Lu, and corners with 6 V (V–O–V 130°).", "Another structure of this formula, one built by analogy with a form of Dy₂V₂O₇, in space group C2/m, lies 29 meV per atom above the crystal.", "Occupations of the d shells' natural orbitals, out of 1 for each spin, with U = 1 eV on V: V, majority 0.98, 0.36 × 2, 0.19 × 2 and minority 0.31 × 2, 0.15 × 2, 0.10.", "The electrons with a U may settle in several states, and this is the lowest that a search found in this cell.", "The band gap is indirect, from W to Γ. Both edges of the gap belong to the majority spin. The least direct gap within one spin lies at Γ."]}, "run_times": {"relaxation_and_ground_state": ["r²SCAN+U single point, 12 runs: from 6 s (22 atoms, 3×3×3 k-mesh, spin-polarised, light settings) to 2.6 min (44 atoms, 108 k-points, spin-polarised) on 4 vCPUs, summing to 7.2 min.", "r²SCAN+U single point (44 atoms, 108 k-points, spin-polarised): 30 s on 16 vCPUs (AMD EPYC).", "r²SCAN+U search for the lowest filling of the orbitals, 2 runs (22 atoms, spin-polarised, light settings): 8 s (2×2×2 k-mesh) and 44 s (16 k-points) on 4 vCPUs.", "r²SCAN+U relaxation (22 atoms, 5×5×5 k-mesh, spin-polarised, 5 steps): 30 s on 4 vCPUs (Intel Xeon Gold 6455B).", "r²SCAN+U single point with band energies (22 atoms, 6×6×6 k-mesh, bands at 30 k-points, spin-polarised): 12 s on 16 vCPUs (Intel Xeon).", "r²SCAN+U single point with band energies (22 atoms, 6×6×6 k-mesh, bands at 12 k-points, spin-polarised): 47 s on 4 vCPUs (Intel Xeon Platinum 8488C).", "Together these used 49 vCPU-minutes."]}}